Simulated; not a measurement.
{"formula": "AgNiRuF6", "space_group": "P-31c", "property": "Bader charges", "method": {"name": "r²SCAN+U (U = 2.4 eV on Ni), with Bader's analysis of the density", "program": "our DFT code", "known_error": "In our tests on over 100 crystals, our DFT code's and VASP's mean charges of an element differed by 0.01 e in the median, and by about 0.3 e at most, in perchlorates, where our DFT code's match a calculation with all the electrons."}, "notes": ["A Bader charge is not an oxidation state: in a salt it's usually smaller, and in an alloy it also counts how the atoms share the space.", "Our own script averages the atoms' charges, and gives any maximum of the density on a bond between two like atoms of a non-metal or metalloid to those atoms.", "The remaining notes are on the crystal's structure and ground state.", "r²SCAN+U can choose the wrong magnetic order, or give one to a crystal that really has none."], "caution": "The crystal's structure or ground state is in some doubt; see the notes after the results.", "values": {"mean_charges_e": {"Ag": 0.86, "Ni": 1.49, "Ru": 1.79, "F": -0.69}, "mean_basin_volumes_Å3": {"Ag": 20.2, "Ni": 9.0, "Ru": 12.5, "F": 14.0}}, "structure": {"cell": {"a": 5.315, "c": 10.381}, "sites": [["Ag", "2b", 0, 0, 0], ["Ni", "2c", "1/3", "2/3", 0.25], ["Ru", "2d", "2/3", "1/3", 0.25], ["F", "12i", 0.0012, 0.3558, 0.6485]], "relaxed_in": "r²SCAN+U (U = 2.4 eV on Ni)", "starting_structure": "a calculated one from the Alexandria database"}, "ground_state": {"method": "r²SCAN+U", "program": "our DFT code", "energy_above_hull_meV_per_atom": 56, "magnetic_order": "ferromagnetic", "kind_of_order_is_decided_in_this_method": false}, "notes_on_the_results": {"notes": ["The remaining notes are on the crystal's structure and ground state.", "The magnetic order is undecided, since the lowest states are too close to rank with confidence.", "The gap depends on the order: in r²SCAN+U and on the same k-points, another state, with opposed spins and no net moment, has a gap that is 0.06 eV wider.", "The crystal has moments on Ru, which has no U, and in our tests on such compounds the gap in r²SCAN+U was typically a third of HSE06's.", "The ground state leaves out spin–orbit coupling, which is strong on Ru, and can change or remove the moments, and with them the order and any gap."]}, "run_times": {"this_property": ["Our DFT code, r²SCAN+U single point with Bader charges (18 atoms, 196 k-points, spin-polarised): 28 s on 16 vCPUs (AMD EPYC)."]}}